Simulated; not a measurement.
{"material": "amorphous B₅₆Ca₃₈Al₆ oxide", "family": "silicate glasses and oxynitrides", "design": {"base": "B", "second": "Al", "second_percent": 6, "third": "Ca", "third_percent": 38, "fourth": null, "fourth_percent": 0, "nitrogen": 0}, "nominal_atomic_percent": {"Al": 2.6, "B": 24.24, "Ca": 16.45, "O": 56.71}, "method": "One cell of this glass, which learned potentials quenched from the melt and DFT then relaxed. One cell's values scatter about the glass's. Springs kept the hot anions from pairing. So fast a quench leaves more disorder than a real glass has, and the composition may really crystallise or unmix. VASP then calculated the cells in r²SCAN+rVV10 at one k-point, without spin. A cell counts as relaxed if no force is over 0.15 eV/Å. A learned potential proposes how the ions follow a strain or a field, and directions in which it slides are pinned. That can leave one cell's modulus a fifth too high. The moduli are Voigt's averages, an upper bound. Neighbours are counted within 1.32 times the cation's usual distance to its three nearest anions, and their means are over the cations. The mean bond length averages each kind of bond's median. The formation energy is from the elements' crystals and molecules, whose runs had their own cutoff and k-meshes, with no correction. The electrons' responses are plain r²SCAN's. The spectrum is of independent electrons on a finer mesh, with the empty bands raised by HSE06's shift. Tauc's line is fitted where α is 30,000 to 200,000 per cm, and no gap is given where it ends well below the cells' lowest transitions. The index is at 633 nm, from ε∞ in a finite field, with that spectrum's dispersion.", "check_against_measurements": {"summary": "Against measurements on dense films and bulk glasses of oxides and oxynitrides, this method's mean error, and its root-mean-square error in a change, were: density 1% low and 5% (45 cases); Young's modulus 18% low and 21% (29 cases); index 1% high and 3% (34 cases); dielectric constant κ 3% low and 37% (76 cases); Tauc gap 13% low and 23% (31 cases, and 1 with no value). Over amorphous materials of all sorts, they were 1% high and 2% for 50 bond lengths, and 1% high and 13% for 53 coordination numbers. No formation energy or thermal conductivity was compared.", "properties": {"density": {"bar": "met", "least_change_taken_as_resolved": "12%"}, "Young's modulus": {"bar": "missed, with an error in a change of 21% (23% among films), against a bar of 11% and 64% for predicting no change", "least_change_taken_as_resolved": "26%"}, "refractive index": {"bar": "missed, with an error in a change of 4.1% among films, against a bar of 3.5% and 19% for predicting no change", "least_change_taken_as_resolved": "7%"}, "dielectric constant κ": {"bar": "missed, with an error in a change of 37% (45% among films), against a bar of 15% and 90% for predicting no change", "least_change_taken_as_resolved": "57%"}, "Tauc gap": {"bar": "missed, with an error in a change of 23%, against a bar of 9% and 39% for predicting no change", "least_change_taken_as_resolved": "26%"}, "mean bond length": {"bar": "missed, with an error in a change of 2.7% among films, against a bar of 2% and 22% for predicting no change", "least_change_taken_as_resolved": "4%"}, "mean coordination number": {"bar": "missed, with an error in a change of 13% (15% among films), against a bar of 10% and 69% for predicting no change", "least_change_taken_as_resolved": "17%"}}}, "atoms_in_the_cell": {"Al": 3, "B": 25, "Ca": 17, "O": 59}, "density_g_per_cm3": 2.699, "youngs_modulus_gpa": 73.201, "mean_coordination": 4.711, "mean_bond_length_angstrom": 1.987, "formation_energy_ev_per_atom": -2.952, "static_dielectric_constant": 8.232, "refractive_index": 1.645, "tauc_gap_ev": 6.713, "bulk_modulus_gpa": 64.681, "shear_modulus_gpa": 27.91, "electronic_dielectric_constant": 2.665, "hse06_gap_between_levels_at_gamma_ev": 6.171, "failures": [], "structure_from_the_learned_potential": {"cubic_cell_side_angstrom": 10.685, "positions_angstrom": {"Al": [[1.22, 3.925, 6.889], [8.249, 9.152, 7.88], [2.716, 9.309, 1.488]], "B": [[9.531, 6.379, 1.424], [8.573, 8.875, 4.099], [6.596, 9.041, 5.67], [0.008, 7.823, 3.148], [2.049, 3.794, 4.002], [6.519, 3.557, 9.426], [2.383, 8.474, 4.114], [3.426, 7.958, 8.436], [3.575, 2.805, 7.065], [4.303, 0.83, 1.286], [3.881, 6.995, 0.729], [8.254, 7.616, 9.985], [7.97, 10.018, 1.951], [9.338, 4.508, 6.343], [9.281, 0.806, 3.555], [1.16, 6.54, 8.237], [5.077, 6.005, 3.938], [6.781, 1.039, 8.862], [7.359, 2.354, 3.743], [0.925, 0.795, 4.455], [9.835, 10.36, 5.726], [1.085, 0.25, 10.504], [9.777, 6.823, 6.877], [0.179, 2.704, 10.509], [0.297, 5.126, 10.321]], "Ca": [[4.437, 0.856, 4.77], [6.261, 3.171, 6.618], [0.412, 8.289, 10.358], [5.134, 3.34, 2.257], [6.439, 6.533, 7.457], [6.592, 5.886, 0.809], [1.933, 1.912, 2.179], [2.12, 5.752, 2.24], [5.501, 9.182, 2.686], [5.697, 9.258, 9.9], [7.785, 6.051, 4.425], [3.459, 0.852, 9.067], [3.731, 4.9, 9.0], [7.625, 1.665, 0.568], [9.542, 3.663, 2.465], [1.365, 9.389, 7.197], [3.297, 6.128, 5.907]], "O": [[5.936, 5.517, 2.98], [9.684, 2.627, 0.412], [2.633, 7.685, 0.83], [1.86, 4.234, 5.277], [3.117, 9.237, 3.201], [2.495, 8.443, 5.429], [7.347, 2.88, 2.482], [8.765, 0.417, 2.26], [0.028, 1.022, 3.424], [8.717, 6.742, 0.268], [0.406, 0.244, 5.629], [4.32, 1.663, 6.947], [10.585, 5.344, 0.929], [2.078, 7.61, 8.704], [0.382, 6.173, 9.468], [4.118, 4.035, 6.853], [2.203, 1.053, 4.304], [0.278, 7.335, 7.377], [9.008, 8.641, 9.491], [4.977, 0.871, 2.462], [9.026, 10.323, 4.565], [10.357, 7.552, 1.839], [1.098, 1.645, 10.559], [6.984, 7.399, 9.566], [0.743, 3.866, 9.973], [9.81, 8.126, 4.12], [5.719, 9.692, 4.905], [8.026, 4.405, 6.065], [3.781, 6.357, 3.663], [4.257, 6.942, 8.07], [3.717, 9.269, 8.55], [4.013, 10.235, 0.749], [7.143, 2.434, 8.75], [1.354, 7.71, 3.424], [6.632, 8.939, 7.039], [1.798, 5.424, 7.669], [6.269, 2.313, 4.53], [7.929, 8.953, 2.816], [7.099, 10.064, 0.945], [8.601, 7.29, 7.286], [7.664, 8.324, 5.027], [9.908, 5.771, 5.975], [7.68, 0.093, 8.556], [3.752, 1.928, 0.711], [5.568, 6.155, 5.245], [1.282, 10.247, 1.026], [9.571, 9.78, 6.873], [6.419, 3.596, 0.088], [1.089, 10.309, 9.336], [8.66, 1.954, 4.137], [6.075, 4.56, 8.634], [5.035, 7.672, 0.928], [0.992, 3.844, 3.093], [3.799, 5.646, 0.512], [3.245, 3.477, 3.431], [8.767, 5.771, 2.417], [2.294, 2.694, 7.63], [10.189, 3.606, 6.889], [5.628, 0.812, 9.517]]}}, "structure_relaxed_by_dft": {"cubic_cell_side_angstrom": 10.674, "positions_angstrom": {"Al": [[1.182, 3.892, 6.893], [8.22, 9.097, 7.901], [2.768, 9.306, 1.505]], "B": [[9.527, 6.383, 1.467], [8.575, 8.897, 4.092], [6.587, 9.067, 5.642], [0.043, 7.894, 3.147], [2.166, 3.675, 4.037], [6.49, 3.542, 9.454], [2.481, 8.486, 4.112], [3.412, 7.932, 8.42], [3.562, 2.796, 7.029], [4.368, 0.882, 1.244], [3.867, 7.005, 0.692], [8.26, 7.613, 10.013], [8.001, 10.029, 1.925], [9.274, 4.518, 6.336], [9.227, 0.858, 3.601], [1.124, 6.534, 8.193], [5.012, 5.966, 3.911], [6.75, 1.016, 8.901], [7.359, 2.47, 3.769], [0.906, 0.667, 4.411], [9.781, 10.365, 5.755], [1.096, 0.26, 10.511], [9.746, 6.822, 6.813], [0.128, 2.707, 10.505], [0.238, 5.124, 10.26]], "Ca": [[4.419, 0.945, 4.678], [6.253, 3.119, 6.657], [0.462, 8.293, 10.347], [5.116, 3.376, 2.342], [6.409, 6.513, 7.43], [6.507, 5.882, 0.743], [1.932, 1.824, 2.175], [1.985, 5.854, 2.172], [5.588, 9.221, 2.65], [5.682, 9.264, 9.855], [7.726, 6.049, 4.408], [3.414, 0.84, 9.009], [3.697, 4.852, 8.997], [7.568, 1.714, 0.653], [9.642, 3.667, 2.526], [1.358, 9.356, 7.158], [3.262, 6.083, 5.897]], "O": [[5.917, 5.59, 2.938], [9.641, 2.647, 0.461], [2.623, 7.708, 0.786], [1.815, 4.145, 5.274], [3.307, 9.123, 3.181], [2.577, 8.394, 5.427], [7.388, 3.035, 2.525], [8.692, 0.492, 2.306], [10.664, 1.068, 3.447], [8.636, 6.761, 0.372], [0.382, 0.222, 5.632], [4.287, 1.643, 6.887], [10.556, 5.343, 0.895], [2.048, 7.6, 8.664], [0.315, 6.183, 9.414], [4.12, 4.027, 6.84], [2.192, 0.68, 4.168], [0.271, 7.326, 7.295], [9.053, 8.598, 9.494], [5.168, 0.928, 2.346], [8.966, 10.358, 4.59], [10.408, 7.543, 1.843], [1.052, 1.652, 10.572], [7.002, 7.418, 9.523], [0.652, 3.857, 9.895], [9.848, 8.203, 4.128], [5.755, 9.774, 4.871], [7.946, 4.441, 6.109], [3.663, 6.051, 3.647], [4.24, 6.898, 8.093], [3.706, 9.247, 8.522], [4.029, 10.263, 0.749], [7.146, 2.408, 8.812], [1.398, 7.846, 3.387], [6.611, 8.924, 7.009], [1.764, 5.399, 7.651], [6.242, 2.421, 4.52], [7.984, 8.955, 2.783], [7.163, 10.042, 0.888], [8.575, 7.278, 7.257], [7.646, 8.322, 4.986], [9.858, 5.766, 5.906], [7.605, 0.024, 8.611], [3.731, 1.972, 0.738], [5.496, 6.222, 5.201], [1.318, 10.245, 1.05], [9.518, 9.78, 6.898], [6.353, 3.595, 0.125], [1.13, 10.306, 9.337], [8.635, 2.015, 4.195], [6.054, 4.537, 8.642], [5.021, 7.687, 0.898], [1.239, 3.855, 2.981], [3.777, 5.653, 0.49], [3.324, 3.038, 3.712], [8.875, 5.769, 2.525], [2.291, 2.692, 7.641], [10.13, 3.617, 6.883], [5.561, 0.836, 9.513]]}}, "run_times": ["melt and quench on the learned potential PET-MAD-S 1.6 (with VASP's single points, to correct its pressure), 6 runs (97 to 104 atoms): 2,837 to 10,269 s each on 4 vCPUs (AMD EPYC, Intel Xeon).", "r²SCAN+rVV10 relaxation in VASP, 6 runs (97 to 104 atoms): 377 to 846 s each on 16 vCPUs (AMD EPYC, Intel Xeon).", "r²SCAN response to a field in VASP, 4 runs (97 to 104 atoms): 661 to 1,809 s each on 16 vCPUs (AMD EPYC, Intel Xeon).", "r²SCAN+rVV10 force constants in VASP, 4 runs (97 to 104 atoms): 599 to 1,146 s each on 16 vCPUs (AMD EPYC).", "r²SCAN+rVV10 elastic constants in VASP, 5 runs (97 to 104 atoms): 866 to 1,236 s each on 16 vCPUs (AMD EPYC, Intel Xeon).", "HSE06 levels in VASP, 4 runs (97 to 104 atoms): 121 to 234 s each on 16 vCPUs (AMD EPYC, Intel Xeon).", "r²SCAN optical spectrum in VASP, 4 runs (97 to 104 atoms): 388 to 725 s each on 16 vCPUs (AMD EPYC, Intel Xeon).", "r²SCAN+rVV10 elastic constants in VASP, with no result: 778 s on 16 vCPUs (AMD EPYC)."]}